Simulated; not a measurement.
{"formula": "LaPt3Al2", "space_group": "P6/mmm", "property": "surface energy and work function", "of": {"face": "(0 0 0 1)", "terminations": ["LaAl2, with 3 Pt at 1.97 Å beneath it as cut", "3 Pt, with LaAl2 at 1.97 Å beneath it as cut"]}, "method": {"name": "r²SCAN on a slab", "program": "dft", "known_error": "In our r²SCAN tests, work functions were 0.2 eV too low on average and up to 0.7 (37 faces of 16 crystals), and five elements' mean surface energies within 21% of measurement; compounds' are untested."}, "notes": ["The surface stress is rough: in our test on one face of a metal, it went from 0.8 to 1.9 N/m with the mesh and the thickness.", "The cut breaks 21.8 La–Pt (3.44 Å), 21.8 Pt–Al (2.56 Å) and 3.6 La–La (3.95 Å) bonds per nm², for the two new faces together.", "The slab's two sides differ, so its energy and stress are their means, and any pair of numbers is in the order of the terminations.", "The slab is bare and stoichiometric. A learned potential (PET-OMat) chose its cut and starting positions, from which r²SCAN relaxed it, with its middle held. A reconstruction may have been missed, and no other thickness was tried.", "The values leave out spin–orbit coupling."], "caution": "Some of these results are doubtful; see the notes after them.", "structure": {"cell": {"a": 5.642, "c": 3.949}, "sites": [["La", "1a", 0, 0, 0], ["Pt", "3g", 0.5, 0, 0.5], ["Al", "2c", "1/3", "2/3", 0]], "relaxed_in": "r²SCAN", "starting_structure": "a calculated one from the Materials Project", "slab": {"atoms": 24, "thickness_A": 15.8, "surface_cell": {"a": 5.64, "b": 5.64, "gamma": 120.0}}}, "values": {"mean_surface_energy_J_per_m2": 1.67, "work_function_eV": [3.81, 4.69], "mean_tensile_surface_stress_averaged_over_directions_N_per_m": 1.4, "outer_atoms_move_out_from_slab_middle_A": [{"La": -0.14, "Al": 0.05}, {"Pt": -0.16}]}, "ground_state": {"method": "r²SCAN", "program": "dft", "energy_above_hull_meV_per_atom": 0, "magnetic_order": "none"}, "notes_on_the_results": {"notes": ["Another cut of this face, which the learned potential puts about as low or lower, wasn't calculated to the end or failed a check."]}, "run_times": {"this_property": ["The learned potential PET-OMat, first guess at the structure, which DFT may not use (6 atoms): 8 s on 4 vCPUs (AMD EPYC).", "The learned potential PET-OMat, screening and relaxations of candidate slabs, 4 runs (at most 112 atoms): from 38 s (1 face) to 2.5 min (11 faces) on 16 vCPUs, summing to 5.0 min.", "r²SCAN relaxation in a fixed cell, 5 runs (cell with vacuum): from 19 s (18 atoms, 70 k-points, 5 steps) to 1.7 min (36 atoms, 35 k-points, 7 steps) on 16 vCPUs, summing to 3.8 min.", "r²SCAN single point, 7 runs: from 20 s (12 atoms, 980 k-points) to 71 s (30 atoms, 64 k-points, cell with vacuum) on 16 vCPUs, summing to 5.0 min.", "r²SCAN single point, 3 runs (6 atoms): from 19 s (1,700 k-points) to 98 s (1,856 k-points) on 4 vCPUs (Intel Xeon), summing to 3.0 min.", "r²SCAN relaxation in a fixed cell (60 atoms, 18 k-points, cell with vacuum, 5 steps): 1.8 min on 16 vCPUs (AMD EPYC).", "r²SCAN single point, 2 runs: 72 s (12 atoms, 928 k-points) and 3.0 min (60 atoms, 32 k-points, cell with vacuum) on 16 vCPUs.", "Together these used 5.5 vCPU-hours.", "These runs were for 6 cuts of its faces together."]}}